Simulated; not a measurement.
{"formula": "Ba2Pd(AsO4)2", "space_group": "C2/m", "property": "electric field gradients and quadrupole couplings", "method": {"name": "r²SCAN", "program": "dft", "known_error": "In our tests on 74 crystals, 83 quadrupole couplings of various elements lay typically 10% from the measured ones, and within 25% four times in five, though small ones can be far off."}, "notes": ["The gradients are for atoms at rest. Vzz is the tensor's principal value of largest size. A coupling is the size of eQVzz/h, for the isotope's tabulated quadrupole moment Q (Stone, IAEA, INDC(NDS)-0833, 2021). A site's number counts its element's sites in the structure's order.", "The remaining notes are on the crystal's structure and ground state.", "In our tests on compounds of Rh, Ir, Pd, Pt or Au with oxygen or a halogen, the gap in r²SCAN was typically 30 to 50% narrower than HSE06's, which may itself be too wide."], "caution": "Some of these results are doubtful; see the notes after them.", "values": {"sites": {"Ba": {"Vzz_1e21_V_per_m2": -6.33, "asymmetry": 0.44, "isotope": "137Ba", "quadrupole_coupling_size_MHz": 36.1, "highest_NQR_line_MHz": 18.6}, "Pd": {"Vzz_1e21_V_per_m2": null}, "As": {"Vzz_1e21_V_per_m2": 5.36, "asymmetry": 0.9, "Vzz_axis": "along b", "isotope": "75As", "quadrupole_coupling_size_MHz": 40.3, "highest_NQR_line_MHz": 22.7}, "O1": {"Vzz_1e21_V_per_m2": 12.3, "asymmetry": 0.05, "isotope": "17O", "quadrupole_coupling_size_MHz": 7.61, "highest_NQR_line_MHz": 2.28}, "O2": {"Vzz_1e21_V_per_m2": 12.8, "asymmetry": 0.06, "isotope": "17O", "quadrupole_coupling_size_MHz": 7.91, "highest_NQR_line_MHz": 2.37}, "O3": {"Vzz_1e21_V_per_m2": 11.6, "asymmetry": 0.8, "isotope": "17O", "quadrupole_coupling_size_MHz": 7.16, "highest_NQR_line_MHz": 1.96}}}, "structure": {"cell": {"a": 12.477, "b": 5.365, "c": 7.104, "beta": 106.21}, "sites": [["Ba", "4i", 0.3284, 0, 0.2849], ["Pd", "2a", 0, 0, 0], ["As", "4i", 0.3644, 0, 0.7946], ["O", "4i", 0.2336, 0, 0.6441], ["O", "4i", 0.4567, 0, 0.6657], ["O", "8j", 0.1268, 0.2488, 0.0512]], "relaxed_in": "r²SCAN", "starting_structure": "a calculated one, made by putting other elements into a structure from the Materials Project or the Crystallography Open Database and relaxing it with the learned potential PET-OMat"}, "ground_state": {"method": "r²SCAN", "program": "dft", "energy_above_hull_meV_per_atom": 13, "magnetic_order": "none"}, "notes_on_the_results": {"notes": ["In 10²¹ V/m², Vzz comes out as −19.5 (asymmetry 0.15) at Pd. That isn't given as a value, since it's what is left of large parts that cancel, on which our codes have disagreed.", "By Löwdin's projections, As's p orbital along the axis of Vzz holds 0.69 electrons, and the two across it 0.67 each on average. These counts move charge from anions to cations, so they compare only between sites with like neighbours, and to about 0.03 electron. In our tests an imbalance of under 0.2 electron followed the gradient poorly.", "Where the asymmetry is near 1, Vzz's sign and axis say little."]}, "run_times": {"this_property": ["r²SCAN single point with electric field gradients (13 atoms, 192 k-points): 24 s on 4 vCPUs (AMD EPYC).", "r²SCAN single point (13 atoms, 192 k-points): 29 s on 4 vCPUs (AMD EPYC).", "Together these used 3.5 vCPU-minutes."]}}